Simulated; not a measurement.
{"formula": "BaAgRu2O8", "space_group": "C2/m", "property": "orbital make-up of the electronic states", "method": {"name": "r²SCAN, with Löwdin's projections of the states", "program": "our DFT code", "known_error": "In our tests on 61 crystals, our DFT code and VASP agreed within 0.05 eV on a centre and 1 point on a share nine times in ten, but another choice of orbitals often changes a share by 10 to 60% of itself, and typically moves a centre by 0.1 eV, or by 0.3 for an early metal's d and 0.7 for a metal's p."}, "notes": ["Our DFT code projects the states on free atoms' orbitals, made orthogonal by Löwdin's method, and our own script averages over energy, so counts and shares are approximate.", "A shell's centre is the mean energy of the middle 80% of its filled states, over all its element's atoms, and its marks are the means around their 10% and 90% points. Its count includes its share of the bonds, so a formally empty shell has one too.", "What a shell has below the lowest energy that is counted, as in the 2s bands of N, O and F, is left out, so its count can be short.", "Energies are from the Fermi level, and states are counted down to −12 eV, or −17 for Ba 5p. A shell may have gaps between its marks, so its centre is a mean and needn't be a level. Weight in a distant band can pull a mark far out, and the centre too.", "Densities of states are of both spins, and are converged to about 5%, except beside narrow peaks and in dips. Those at the Fermi level are averaged over about 0.1 eV, so beside a steep edge they take in its tail.", "The rest of the states lies in shells that aren't named, such as most elements' outer s, or in no orbital, as between the atoms. Most metals' empty p shells aren't projected on, so their neighbours' counts and shares take in part of that weight.", "The empty d shell of Ba is projected on for the shares, and not for the counts.", "The d shell of Ba is wide enough to take in part of the neighbours' states, so its weight at the Fermi level can be too high.", "These states are calculated without spin–orbit coupling, which would split Ba 5p.", "The remaining notes are on the crystal's structure and ground state.", "Without a U, r²SCAN can turn an insulating oxide or halide with moments into a metal.", "r²SCAN can give a metal moments that are too large, or that the real one lacks, and can choose the wrong order."], "caution": "The crystal's structure or ground state is in some doubt; see the notes after the results.", "values": {"filled_shells": {"Ag 4d": {"electrons_per_atom": 9.6, "centre_eV": -2.89, "lower_mark_eV": -5.1, "upper_mark_eV": -1.4}, "Ba 5p": {"electrons_per_atom": 5.9, "centre_eV": -12.47, "lower_mark_eV": -12.6, "upper_mark_eV": -11.6}, "Ru 4d": {"electrons_per_atom": 5.4, "centre_eV": -6.34, "lower_mark_eV": -7.3, "upper_mark_eV": -1.6}, "O 2p": {"electrons_per_atom": 4.7, "centre_eV": -4.4, "lower_mark_eV": -7.0, "upper_mark_eV": -2.1}}, "states_at_the_fermi_level_per_eV_per_atom": 0.45, "mean_states_per_eV_per_atom_in_ranges_from_the_fermi_level": {"−1.5 to 0 eV": 0.28, "−0.3 to 0 eV": 0.34, "0 to 0.3 eV": 0.27, "0 to 1.5 eV": 0.28}, "shares_at_the_fermi_level_percent": {"O 2p": 54, "Ru 4d": 33, "Ag 4d": 9, "Ba 5d": 1, "the rest": 3}, "states_at_the_fermi_level_per_eV_per_atom_of_its_element": {"Ag 4d": 0.5, "Ba 5d": 0.071, "Ru 4d": 0.87, "O 2p": 0.36}}, "structure": {"cell": {"a": 8.327, "b": 6.044, "c": 8.076, "beta": 95.94}, "sites": [["Ag", "2a", 0, 0, 0], ["Ba", "2c", 0, 0, 0.5], ["Ru", "4i", 0.3987, 0, 0.2266], ["O", "4i", 0.2656, 0, 0.0459], ["O", "4i", 0.3106, 0, 0.4162], ["O", "8j", -0.0123, 0.2545, 0.7739]], "relaxed_in": "r²SCAN", "starting_structure": "a calculated one from the Alexandria database"}, "ground_state": {"method": "r²SCAN", "program": "our DFT code", "energy_above_hull_meV_per_atom": 92, "magnetic_order": "ferromagnetic", "kind_of_order_is_decided_in_this_method": false}, "notes_on_the_results": {"notes": ["Within 1.5 eV of the Fermi level the density of states, per eV and atom and averaged over about 0.1 eV, is highest (0.67) at +0.90 eV. It stays above half of that from +0.63 to +1.13 eV. Within 1.5 eV of the Fermi level it is lowest (0.003) at −0.85 eV.", "The remaining notes are on the crystal's structure and ground state.", "The magnetic order is undecided, since the lowest states are too close to rank with confidence.", "The ground state leaves out spin–orbit coupling, which is strong on Ru, and can change or remove the moments, and with them the order and any gap."]}, "run_times": {"this_property": ["Our DFT code, r²SCAN single point with density of states, 2 runs (12 atoms, 245 k-points, 1,568-point k-mesh for the density of states, spin-polarised): 62 to 81 s each on 16 vCPUs (AMD EPYC).", "Of these, the runs added for the analysis of the shells (methods run: r²SCAN) used 22 vCPU-minutes.", "Of these, the runs added for the analysis of the Fermi level (methods run: r²SCAN) used 17 vCPU-minutes.", "A calculation may also rest on runs that weren't added for it."]}}